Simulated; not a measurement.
{"formula": "TlCaScCl6", "space_group": "P-31c", "property": "band gap", "method": {"name": "HSE06, without phonons or spin–orbit coupling, but for the values that name the coupling", "program": "dft"}, "notes": ["The change that spin–orbit coupling makes to the gap is from HSE06 made self-consistent with it.", "In our tests on five halides of Tl or Pb, HSE06's gap with the coupling was 0.4 to 1.0 eV narrower than the measured one."], "structure": {"cell": {"a": 6.867, "c": 13.063}, "sites": [["Tl", "2b", 0, 0, 0], ["Ca", "2c", "1/3", "2/3", 0.25], ["Sc", "2d", "2/3", "1/3", 0.25], ["Cl", "12i", 0.0247, 0.3876, 0.6382]], "relaxed_in": "r²SCAN+rVV10", "starting_structure": "a calculated one from the Alexandria database"}, "values": {"band_gap_eV": 4.45, "gap_type": "indirect", "valence_top_at": "Γ", "conduction_bottom_at": "M", "least_direct_gap_eV": 4.59, "least_direct_gap_at": "Γ", "band_gap_with_spin_orbit_eV": 4.39, "least_direct_gap_with_spin_orbit_eV": 4.48}, "ground_state": {"method": "r²SCAN+rVV10", "program": "dft", "energy_above_hull_meV_per_atom": 22, "band_gap_eV": 3.53, "band_gap_with_spin_orbit_eV": 3.49, "magnetic_order": "none"}, "notes_on_the_results": {"on_the_method": {"known_error": "In our tests on ten ionic halides to which it gave 4 to 6 eV, HSE06 was 1.1 to 2.6 eV narrower than the measured band gap."}}, "run_times": {"this_property": ["HSE06 single point with band energies (18 atoms, 12 k-points, bands at 4 k-points): 34 s on 16 vCPUs (Intel Xeon).", "HSE06 single point (18 atoms, 12 k-points): 13 s on 16 vCPUs (Intel Xeon).", "HSE06+SOC single point (18 atoms, 12 k-points): 1.9 min on 16 vCPUs (Intel Xeon).", "Together these used 43 vCPU-minutes."]}}